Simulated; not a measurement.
{"material": "amorphous Ba₀.₈Si₀.₂O₁.₂ on GaN", "family": "amorphous insulators on GaN and silicon carbide", "design": {"channel": "GaN", "host": "Ba", "guest": "Si", "share": 0.2, "nitrogen": 0}, "what": "one cell of amorphous Ba₀.₈Si₀.₂O₁.₂", "formula": "Ba36O54Si9", "method": "Quenched from the melt with the learned potential PET-MAD, which also gave the vibrations, and relaxed with its cell in r²SCAN (our DFT code). The gap with vibrations is from one snapshot, so its difference from the gap at rest is noisy. A gap is at Γ. It passes over one filled level for every 20 anions, and up to as many empty ones that are spread over fewer than ten atoms. Our DFT code is version 0.2.0, and VASP is version 6.6.1, in our patched build r10. PET-MAD gives forces in two ways, as the gradient of its energy and by a quicker direct prediction, which needn't agree with it. This cell was quenched with the gradient, and the glasses in the method's own check against measurements with the direct forces. The optical permittivity is from r²SCAN in VASP.", "check_against_measurements": {"summary": "Barriers for holes were compared with 18 photoemission values from three groups, mostly of simple oxides on GaN. A change of insulator within one group's values was 0.63 eV off, against 1.03 eV for predicting no change, but among the metal oxides alone it was hardly better than predicting no change. Barriers for electrons failed the same check (1.6 eV off, no better than no change), and oxynitrides, the interface's own dipole and the other properties are unchecked.", "properties": {"barrier for holes": {"bar": "missed, with an error in a change of 0.63 eV, where 0.5 was allowed and predicting no change gives 1.03", "least_change_taken_as_resolved": "0.65 eV"}}, "failed": {"barrier for electrons": "an error in a change of 1.63 eV, against a bar of 0.50 and 1.60 for predicting no change"}}, "known_limit": "Against 12 measured cases on GaN and SiC, ten of this method's conduction edges were within about 0.8 eV, as often high as low. MgO's was about 3 eV too low, and that of an oxide of Al and Ti 1.5 eV too high. So a change in the barrier for electrons between insulators was no better than predicting none.", "caveats": ["By our own rule, a cell is partly crystallised if its cations' strongest Bragg peak is over half a perfect crystal's. Glassy ones have 0.15 to 0.4 of it, and some lie between.", "The hybrid's gaps of these glasses can miss those of real films by about 2 eV either way. Silica's is 9.9 eV against a measured 8.9 (Afanas'ev and Stesmans, 2000), and MgO's barriers on GaN are 2.3 eV for holes and 0.1 for electrons, against a measured 1.2 and 2.8 (Supardan and colleagues, 2019)."], "quench_ps": 13.8, "partly_crystallised": false, "density_g_cm3": 4.809, "optical_permittivity_zz": 3.21, "gap_ev": {"r2scan": 2.893, "hse06": 3.771, "dielectric_dependent_pbe0": 4.989, "dielectric_dependent_pbe0_with_vibrations": 4.85}, "cations": {"Ba": {"anions_around": 5.611, "median_bond_angstrom": 2.708}, "Si": {"anions_around": 4.0, "median_bond_angstrom": 1.639}}, "largest_force_left_ev_angstrom": 0.154, "structure_from_learned_potential": {"lattice_angstrom": [[12.796, 0.0, 0.0], [0.0, 12.796, 0.0], [0.0, 0.0, 12.796]], "sites_fractional": [["O", 0.7454, 0.3787, 0.1112], ["Ba", 0.9113, 0.4835, 0.8051], ["Ba", 0.4588, 0.848, 0.4895], ["O", 0.1007, 0.7779, 0.4227], ["O", 0.4446, 0.706, 0.1846], ["Si", 0.9226, 0.774, 0.7502], ["O", 0.4006, 0.4856, 0.6367], ["Ba", 0.2551, 0.3396, 0.2459], ["Si", 0.1416, 0.5788, 0.0668], ["O", 0.8737, 0.6314, 0.4356], ["Ba", 0.5754, 0.9575, 0.0087], ["O", 0.0273, 0.1109, 0.8543], ["Si", 0.7414, 0.5021, 0.0827], ["O", 0.519, 0.3149, 0.9577], ["O", 0.1855, 0.1543, 0.5496], ["Ba", 0.9581, 0.3765, 0.1076], ["O", 0.8996, 0.1537, 0.0125], ["O", 0.9487, 0.0078, 0.4041], ["Ba", 0.1566, 0.651, 0.7997], ["O", 0.3343, 0.2701, 0.4531], ["Si", 0.458, 0.257, 0.0549], ["Ba", 0.4776, 0.4372, 0.4395], ["O", 0.4701, 0.9945, 0.6642], ["O", 0.1491, 0.4773, 0.1439], ["Ba", 0.9971, 0.2082, 0.4402], ["O", 0.9366, 0.385, 0.5215], ["O", 0.3362, 0.0637, 0.4261], ["O", 0.1048, 0.6832, 0.1324], ["Ba", 0.7313, 0.9592, 0.3922], ["Ba", 0.6453, 0.6897, 0.2388], ["Ba", 0.8396, 0.4556, 0.3534], ["Ba", 0.2366, 0.1108, 0.0171], ["O", 0.791, 0.8241, 0.2565], ["O", 0.6038, 0.1111, 0.386], ["O", 0.5343, 0.8654, 0.2902], ["O", 0.3218, 0.6778, 0.6826], ["O", 0.3754, 0.4835, 0.2851], ["Ba", 0.7236, 0.2422, 0.938], ["O", 0.7111, 0.8088, 0.0686], ["O", 0.5663, 0.8335, 0.8457], ["O", 0.6939, 0.059, 0.8773], ["Ba", 0.4626, 0.0734, 0.2547], ["Ba", 0.4973, 0.1528, 0.5407], ["O", 0.0292, 0.8377, 0.7795], ["Ba", 0.6931, 0.2476, 0.2656], ["Ba", 0.2331, 0.355, 0.63], ["Ba", 0.6628, 0.9419, 0.7102], ["O", 0.8129, 0.5665, 0.1709], ["Ba", 0.0124, 0.8937, 0.5465], ["Ba", 0.1807, 0.068, 0.7417], ["O", 0.849, 0.7561, 0.8538], ["Ba", 0.3905, 0.8497, 0.7733], ["O", 0.917, 0.2682, 0.2702], ["O", 0.5764, 0.2695, 0.6939], ["Ba", 0.962, 0.0718, 0.1885], ["Ba", 0.0349, 0.5572, 0.5474], ["O", 0.2782, 0.9639, 0.8863], ["O", 0.2505, 0.6013, 0.0018], ["O", 0.6714, 0.3836, 0.4218], ["O", 0.9001, 0.8923, 0.0944], ["Ba", 0.4263, 0.5208, 0.1035], ["Ba", 0.7476, 0.6743, 0.5776], ["O", 0.6451, 0.8376, 0.527], ["Ba", 0.2328, 0.838, 0.0505], ["O", 0.1184, 0.4735, 0.7456], ["Ba", 0.1786, 0.9544, 0.3318], ["O", 0.3385, 0.3064, 0.063], ["Ba", 0.4599, 0.1504, 0.8167], ["Ba", 0.9652, 0.7341, 0.2972], ["Si", 0.2595, 0.1651, 0.4452], ["Ba", 0.2042, 0.3822, 0.9114], ["Ba", 0.5387, 0.4362, 0.7744], ["Ba", 0.7486, 0.3416, 0.6001], ["O", 0.8527, 0.8401, 0.6649], ["O", 0.0524, 0.5523, 0.9763], ["O", 0.3325, 0.8298, 0.3082], ["Si", 0.9834, 0.2036, 0.9285], ["Ba", 0.2663, 0.6441, 0.3436], ["O", 0.5124, 0.2638, 0.17], ["O", 0.7998, 0.5226, 0.9704], ["Ba", 0.8805, 0.9738, 0.9044], ["O", 0.9184, 0.296, 0.8698], ["O", 0.626, 0.5574, 0.078], ["O", 0.0801, 0.2528, 0.9981], ["O", 0.2776, 0.2321, 0.7919], ["Ba", 0.9155, 0.6919, 0.0337], ["Si", 0.4307, 0.8253, 0.2258], ["O", 0.7119, 0.5026, 0.7083], ["O", 0.1469, 0.9873, 0.1436], ["O", 0.4475, 0.1314, 0.0271], ["Si", 0.7822, 0.8856, 0.1445], ["O", 0.9546, 0.6609, 0.6991], ["O", 0.1803, 0.1743, 0.3445], ["Ba", 0.6673, 0.6822, 0.9054], ["Si", 0.3453, 0.5932, 0.5904], ["O", 0.4067, 0.9063, 0.1301], ["O", 0.2382, 0.5523, 0.5304], ["O", 0.7334, 0.0016, 0.1614], ["O", 0.4205, 0.6426, 0.498]]}, "structure_after_r2scan": {"lattice_angstrom": [[12.686, 0.282, 0.31], [0.282, 12.589, 0.242], [0.31, 0.242, 13.123]], "sites_fractional": [["O", 0.7396, 0.3665, 0.0917], ["Ba", 0.9175, 0.4761, 0.8033], ["Ba", 0.4525, 0.8585, 0.4876], ["O", 0.1068, 0.7683, 0.4137], ["O", 0.4384, 0.7356, 0.1624], ["Si", 0.8977, 0.7719, 0.7461], ["O", 0.3958, 0.4971, 0.6532], ["Ba", 0.2838, 0.339, 0.2504], ["Si", 0.1456, 0.569, 0.0781], ["O", 0.879, 0.6678, 0.4542], ["Ba", 0.5486, 0.9275, 0.996], ["O", 0.0416, 0.0997, 0.8665], ["Si", 0.7413, 0.4938, 0.0733], ["O", 0.5001, 0.3258, 0.9505], ["O", 0.1952, 0.1565, 0.5542], ["Ba", 0.96, 0.3725, 0.1039], ["O", 0.8887, 0.1577, 0.0], ["O", 0.9464, 0.9903, 0.3731], ["Ba", 0.1497, 0.6478, 0.8112], ["O", 0.344, 0.2724, 0.4549], ["Si", 0.4468, 0.2575, 0.0464], ["Ba", 0.4791, 0.4476, 0.4525], ["O", 0.464, 0.9967, 0.6727], ["O", 0.1536, 0.4692, 0.1603], ["Ba", 0.9984, 0.2103, 0.4325], ["O", 0.9505, 0.3917, 0.5141], ["O", 0.3502, 0.0631, 0.4286], ["O", 0.1005, 0.6762, 0.138], ["Ba", 0.7295, 0.9641, 0.372], ["Ba", 0.6361, 0.6862, 0.2234], ["Ba", 0.8739, 0.496, 0.3585], ["Ba", 0.252, 0.0785, 0.0436], ["O", 0.7805, 0.8223, 0.2384], ["O", 0.6233, 0.1427, 0.3766], ["O", 0.5327, 0.8691, 0.2864], ["O", 0.2952, 0.6917, 0.6702], ["O", 0.4033, 0.4918, 0.285], ["Ba", 0.6894, 0.1898, 0.0083], ["O", 0.7099, 0.8103, 0.0557], ["O", 0.5599, 0.8109, 0.8384], ["O", 0.6699, 0.0472, 0.8727], ["Ba", 0.4962, 0.0856, 0.2445], ["Ba", 0.5047, 0.1479, 0.5372], ["O", 0.9133, 0.8971, 0.714], ["Ba", 0.6953, 0.3071, 0.2819], ["Ba", 0.2402, 0.3558, 0.6339], ["Ba", 0.6647, 0.9273, 0.7056], ["O", 0.7978, 0.543, 0.1721], ["Ba", 0.9517, 0.8429, 0.5199], ["Ba", 0.1982, 0.0682, 0.746], ["O", 0.8997, 0.7527, 0.8695], ["Ba", 0.388, 0.8388, 0.7686], ["O", 0.9018, 0.2813, 0.2788], ["O", 0.5707, 0.2759, 0.6671], ["Ba", 0.9622, 0.0746, 0.1774], ["Ba", 0.0486, 0.5721, 0.5497], ["O", 0.2897, 0.9397, 0.9048], ["O", 0.2574, 0.597, 0.016], ["O", 0.6887, 0.4489, 0.4313], ["O", 0.8896, 0.9056, 0.0859], ["Ba", 0.4363, 0.5176, 0.0978], ["Ba", 0.7052, 0.6566, 0.5564], ["O", 0.6471, 0.8588, 0.5198], ["Ba", 0.2479, 0.811, 0.0664], ["O", 0.1187, 0.4802, 0.744], ["Ba", 0.1835, 0.9585, 0.3497], ["O", 0.3201, 0.2838, 0.0606], ["Ba", 0.4788, 0.1495, 0.8105], ["Ba", 0.9882, 0.798, 0.2674], ["Si", 0.2702, 0.1677, 0.4498], ["Ba", 0.1935, 0.3602, 0.9168], ["Ba", 0.5363, 0.4318, 0.7743], ["Ba", 0.7546, 0.3502, 0.5927], ["O", 0.7824, 0.742, 0.7084], ["O", 0.0622, 0.5426, 0.9911], ["O", 0.3364, 0.8212, 0.3248], ["Si", 0.0006, 0.1916, 0.9436], ["Ba", 0.2627, 0.642, 0.3403], ["O", 0.4996, 0.2801, 0.1549], ["O", 0.8194, 0.5217, 0.9741], ["Ba", 0.8736, 0.9782, 0.8947], ["O", 0.9898, 0.3109, 0.8925], ["O", 0.6283, 0.5586, 0.0604], ["O", 0.0825, 0.2033, 0.0369], ["O", 0.2835, 0.2296, 0.7905], ["Ba", 0.9106, 0.6864, 0.0488], ["Si", 0.424, 0.8411, 0.2324], ["O", 0.7186, 0.4929, 0.7151], ["O", 0.1286, 0.948, 0.1693], ["O", 0.4682, 0.1301, 0.025], ["Si", 0.768, 0.8904, 0.1297], ["O", 0.9903, 0.6954, 0.6929], ["O", 0.1918, 0.1834, 0.353], ["Ba", 0.6898, 0.6671, 0.8778], ["Si", 0.3442, 0.6026, 0.5928], ["O", 0.3841, 0.9412, 0.1585], ["O", 0.2558, 0.5517, 0.5216], ["O", 0.7025, 0.0049, 0.1427], ["O", 0.4366, 0.6505, 0.5131]]}, "run_times": ["r²SCAN and HSE06 on the channel's crystal in our DFT code (4 atoms): 11 s on 16 vCPUs (Intel Xeon).", "melt and quench of the insulator on the channel with PET-MAD, 10 runs (276 atoms): 1,271 to 3,115 s each on 16 vCPUs (AMD EPYC).", "r²SCAN relaxation of the stack in our DFT code, 10 runs (366 atoms): 627 to 1,611 s each on 16 vCPUs (Intel Xeon).", "melt, quench and vibrations of the glass with PET-MAD, on its energy's gradient, 6 runs (99 atoms): 2,993 to 3,526 s each on 4 vCPUs (AMD EPYC).", "r²SCAN relaxation of the glass in our DFT code, 6 runs (99 atoms): 310 to 1,284 s each on 16 vCPUs (AMD EPYC, Intel Xeon).", "levels of the glass in our DFT code, once with HSE06 and twice with dielectric-dependent PBE0, 6 runs (99 atoms): 324 to 352 s each on 16 vCPUs (AMD EPYC)."]}